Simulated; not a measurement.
{"formula": "Fe7Ge3", "space_group": "C2/m", "property": "magnetocrystalline anisotropy and orbital moments", "method": {"name": "r²SCAN with spin–orbit coupling, in the projected form, by second variation, summed by tetrahedra, without the spins' canting", "program": "dft", "known_error": "On 20 ferromagnetic metals in our tests, given their measured structures and orders, it had the measured easy direction for 16 and the anisotropy constant within a factor of two for 10, but another order can reverse its sign. r²SCAN has no unique form for spins that can tilt. On 60 random magnets with small cells, in the DFT code but with smearing, older PAW data and coarser k-meshes, the spin–orbit part in its multicollinear form, which we trust less, differed from the projected form's by a median of 21%, and had the other sign for 6."}, "notes": ["These values belong to the calculated collinear order, which may well not be the real one, and another order would have others.", "The anisotropy field is 2K/M, the magnetic hardness is √(K/μ₀M²), and the bound on the energy product is for a coercivity as large as that field.", "The anisotropy is for 0 K, and includes the dipolar energy. We haven't tested the orbital moments against measurements.", "An element's sites are numbered as they come in the structure.", "The remaining notes are on the crystal's structure and ground state.", "r²SCAN puts the magnetic metals Cr, Fe and Co too low in energy beside many of their compounds, so one that has been made can seem unstable, most of all where that element is among its competing phases.", "r²SCAN can give a metal moments that are too large, or that the real one lacks, and can choose the wrong order."], "caution": "The crystal's structure or ground state is in some doubt; see the notes after the results.", "structure": {"cell": {"a": 13.385, "b": 3.663, "c": 5.261, "beta": 103.15}, "sites": [["Fe", "2a", 0, 0, 0], ["Fe", "4i", 0.1992, 0, 0.6162], ["Fe", "4i", 0.4031, 0, 0.69], ["Fe", "4i", 0.3974, 0, 0.1846], ["Ge", "2c", 0, 0, 0.5], ["Ge", "4i", 0.1944, 0, 0.1306]], "relaxed_in": "r²SCAN", "starting_structure": "a calculated one from the Alexandria database"}, "values": {"anisotropy_constant_MJ_per_m3": 0.37, "anisotropy_energy_meV_per_magnetic_atom": 0.041, "easy_axis": "[1 0 −2]", "hard_axis": "b", "direction_is_clear_of_the_k_point_error": true, "anisotropy_field_T": 0.54, "magnetic_hardness_parameter": 0.4, "bound_on_the_energy_product_kJ_per_m3": 501, "spin_magnetisation_T": 1.7, "orbital_moments_μB": {"spins along [1 0 −2]": {"Fe1": 0.058, "Fe2": 0.064, "Fe4": 0.057, "Fe3": 0.06}, "spins along [0.34 0 1]": {"Fe1": 0.056, "Fe2": 0.063, "Fe4": 0.058, "Fe3": 0.055}}}, "ground_state": {"method": "r²SCAN", "program": "dft", "energy_above_hull_meV_per_atom": 61, "magnetic_order": "ferromagnetic"}, "notes_on_the_results": {"notes": ["Spin–orbit coupling is added to the collinear state by second variation. In r²SCAN the spin moments within atomic spheres are Fe1 2.79, Fe2 2.71, Fe4 2.79, Fe3 2.71, Ge1 −0.10, Ge2 −0.08 μB.", "The easiest direction is [1 0 −2]. Spins along [0.34 0 1] cost 0.041 meV per magnetic atom more, and along b, the hardest, 0.052. The barrier between the first two is K = 0.366 MJ/m³, to within about 0.021 from the k-points and how they are summed.", "In meV per magnetic atom, the energy along [0.34 0 1] less that along [1 0 −2] is made of +0.0382 from spin–orbit coupling in second variation with smearing, −0.0047 from removing the smearing and +0.0075 from the dipolar fields between the atoms (without a sample's shape). Half the change in each element's spin–orbit energy is Fe +0.0203, Ge +0.0168. That splits what two elements cause together equally between them, and would add up to the first part if second order were exact.", "Orbital moments are means over a site's atoms, projected on orthogonalised (Löwdin) atomic orbitals, in second variation, and positive where parallel to the atom's spin.", "The dipolar part is summed over the spin density of the run without spin–orbit coupling. It leaves out each atom's field on itself, taking an atom to be all the points that lie nearest to it. With touching spheres as the atoms, it would be +0.0073 meV per magnetic atom, in place of +0.0075.", "In its projected form, r²SCAN sees the spin density only along the direction that is being tested, so a tilt of the spins away from that direction has no exchange field. Symmetry lets the spins cant when they lie along some of these directions. The projected form leaves out the energy of that canting, which can exceed the whole anisotropy, and reverse its sign.", "The finest k-mesh has 2,688 points. The directions' energies are summed on it by tetrahedra, which have no smearing but converge more slowly with the k-mesh. The density, the spin and orbital moments and the elements' shares have a Gaussian smearing of 0.1 eV. The PAW data and the cutoff, of 561 eV, are the defaults of the DFT code.", "The remaining notes are on the crystal's structure and ground state.", "The crystal's relaxation moved far from the starting structure."]}, "run_times": {"this_property": ["r²SCAN single point (10 atoms, 336 k-points, spin-polarised): 22 s on 8 vCPUs (Intel Xeon).", "NumPy and SciPy, dipolar sum over the spin density: 3 s on 8 vCPUs (Intel Xeon).", "r²SCAN single point with force-theorem magnetic anisotropy, continued from the converged state (10 atoms, 336 k-points, 2,688-point k-mesh for the non-self-consistent bands, spin-polarised): 4.7 min on 8 vCPUs (Intel Xeon).", "Together these used 41 vCPU-minutes."]}}